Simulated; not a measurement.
{"material": "amorphous SiO₂/largely crystalline HfO₂ with an oxide layer of 75% Ba and 25% Ca", "family": "dipole layers between amorphous silica and largely crystalline hafnia", "design": {"dopant": "Ca", "codopant": "Ba", "share": 75}, "added_cations_1e14_per_cm2": {"Ba": 5.44, "Ca": 1.81}, "method": "Learned potentials made this structure. NEP89 quenched the two films, and PET-MAD relaxed them, and then, with every mass set to 25 u, melted the middle of the stack at 5000 K, held it at 3200 K for 4.5 ps, cooled it to 1400 K in 9 ps and then to 100 K, and relaxed it. r²SCAN at 500 eV (PAW, Γ point, dipole correction) then relaxed it for up to 12 steps, towards 0.12 eV/Å. Atoms tagged 0 stayed where the potentials put them, and those tagged 2 moved as one body. The undoped stacks' and crystalline oxides' values were calculated beforehand in the DFT code, with the same PAW files. A threshold shift is the vacuum step of a blank, which is the same stack with a layer of HfO₂, less this stack's.", "check_against_measurements": "This method missed its check: for six elements, differences between mean shifts were 0.32 V off, where 0.25 was allowed and predicting no change gives 0.44. That supports a large change's direction, and not its size. The other quantities are unchecked. No measured shift was compared for Ba. No measured shift was compared for Ca.", "limits": "There is no silicon channel, gate metal or fixed charge, and the layer was put at the interface by hand. The potentials have no explicit long-range electrostatics. PET-MAD's energies favour large dipoles more than r²SCAN's do, so it probably exaggerates differences between layers. The slab's free faces can set its gap. The melt's height is fixed by an assumed volume for each oxide, which the added thickness mostly repeats.", "note": "This is one small glass. Its step scatters from glass to glass by 0.6 to 1.2 V, depending on the layer, so only the mean of many is a prediction. A state's shares are as the DFT code divides it among the atoms, and another division would give other shares.", "zero_of_the_shifts": "The blank only adds HfO₂ to HfO₂, which should shift nothing, yet its vacuum step lies 0.26 ± 0.05 V from that of the stack with no layer, for an unknown cause. So the zero of these shifts is unsure by about that much, and those from the blank were mostly more negative than the measured ones.", "threshold_shift_of_all_cells_V": {"mean": -1.33, "standard_error": 0.085, "cells": 128, "mean_from_the_stack_with_no_layer": -1.065}, "r2SCAN": {"vacuum_step_hafnia_less_silica_eV": 0.26, "slab_gap_eV": 3.365, "highest_filled_state_shares": {"O": 0.93, "Si": 0.0, "Hf": 0.04, "Ca": 0.0, "Ba": 0.03}, "lowest_empty_state_shares": {"O": 0.68, "Si": 0.27, "Hf": 0.0, "Ca": 0.01, "Ba": 0.04}, "threshold_shift_V": -1.852, "largest_force_left_eV_per_angstrom": 0.102, "dopants": {"Ba": {"effective_coordination_number": 5.3, "oxygen_bond_angstrom": 2.692, "share_of_its_oxygens_on_Si": 0.58, "share_of_its_oxygens_on_Hf": 0.5}, "Ca": {"effective_coordination_number": 4.45, "oxygen_bond_angstrom": 2.287, "share_of_its_oxygens_on_Si": 0.88, "share_of_its_oxygens_on_Hf": 0.25}}, "Si_O_Si_bridges": 42, "oxygens_on_one_Si": 12, "O_O_bonds": 0}, "structure_from_the_learned_potentials": {"cell_angstrom": [10.5, 10.5, 29.0], "elements": "O O O Si O Si O Si O O O Si Si O Si O Si O O Si O O O Si Si O O O Si Si O Si O Si O Si O Si O Si O O Si O Si O O O O Si O O O O O O O O O O Si O Si O Si O O O O O Si O O O O O Hf O Hf Hf Hf Hf O O O O Hf O O Hf O O Hf O O Hf O O Hf O O O Hf O O O O Hf O Hf Hf O O O Hf O Hf O Hf O Hf O O Hf O O O O O O O O O O Hf Hf O Hf O Hf O O Hf O Ca O O O Ba Ba O O Ba O O Ca O Ba Ba Ba", "tags": "0001011001011100000101101101110001101010100110110100101011000011010100011111211122112121222222122211211121212212221112121112222121121121221221121111111111111111", "positions_angstrom": [[5.747, 2.725, 7.453], [1.735, 3.892, 5.485], [0.318, 4.396, 7.631], [6.131, 3.24, 8.931], [6.294, 5.914, 7.313], [6.545, 1.545, 11.524], [2.393, 4.209, 9.334], [0.259, 4.372, 6.004], [9.318, 0.576, 5.223], [1.189, 4.515, 12.861], [5.131, 6.697, 5.218], [9.733, 8.7, 11.161], [0.938, 4.827, 9.097], [9.062, 4.085, 12.599], [8.843, 1.992, 5.883], [10.344, 5.91, 5.6], [7.461, 5.685, 8.415], [9.013, 8.357, 5.863], [1.593, 8.544, 7.587], [6.876, 8.071, 10.484], [6.5, 4.325, 5.262], [5.7, 8.818, 9.589], [10.063, 10.132, 11.963], [5.953, 2.95, 5.864], [1.525, 8.002, 9.097], [3.958, 3.001, 18.215], [3.918, 0.04, 8.45], [0.004, 4.399, 10.37], [0.014, 3.883, 11.977], [4.303, 8.922, 8.798], [9.634, 3.344, 5.393], [9.035, 6.769, 6.065], [1.346, 0.962, 8.255], [3.624, 4.089, 10.421], [6.4, 2.067, 10.016], [6.416, 5.857, 5.684], [0.507, 8.769, 10.084], [2.049, 9.017, 6.104], [3.515, 2.644, 11.125], [10.226, 0.905, 8.286], [7.202, 6.551, 9.782], [4.352, 7.884, 7.556], [3.193, 3.701, 6.213], [1.175, 6.449, 9.129], [5.927, 5.722, 15.155], [0.735, 9.336, 5.247], [3.019, 8.426, 9.743], [8.129, 1.408, 11.856], [9.304, 1.963, 7.452], [5.327, 0.652, 13.402], [8.743, 6.346, 7.638], [9.842, 10.011, 7.559], [3.685, 5.231, 11.524], [4.4, 3.028, 5.3], [8.322, 8.872, 10.336], [3.531, 5.275, 6.694], [4.98, 4.192, 9.485], [5.937, 2.257, 12.909], [7.236, 1.981, 5.548], [2.794, 10.474, 6.212], [9.833, 9.723, 5.959], [7.792, 6.409, 5.11], [9.63, 1.095, 11.394], [5.681, 0.175, 11.799], [3.943, 6.858, 6.32], [9.76, 1.043, 9.798], [7.516, 4.09, 8.732], [9.822, 7.452, 12.136], [2.828, 7.73, 5.507], [3.059, 2.506, 7.335], [2.815, 0.906, 7.565], [3.752, 0.76, 13.592], [2.133, 8.009, 20.256], [8.944, 8.69, 16.156], [0.413, 5.243, 18.217], [2.272, 0.381, 19.655], [0.43, 5.626, 23.46], [2.33, 5.53, 19.784], [9.248, 4.001, 18.36], [0.58, 1.434, 19.771], [2.181, 8.29, 22.355], [7.429, 5.626, 23.46], [2.853, 5.151, 16.886], [2.274, 7.687, 15.318], [7.431, 6.879, 21.876], [7.468, 10.426, 18.471], [9.179, 8.29, 22.358], [5.773, 2.838, 20.125], [7.428, 4.155, 22.072], [5.676, 3.039, 22.362], [0.429, 9.405, 22.072], [9.178, 4.478, 23.887], [7.431, 0.374, 23.466], [7.427, 1.628, 21.884], [0.242, 7.842, 18.067], [0.43, 0.373, 23.466], [5.684, 9.727, 23.888], [2.179, 4.476, 23.89], [2.131, 4.048, 18.456], [4.013, 7.867, 17.998], [7.432, 9.407, 22.069], [5.647, 0.277, 20.19], [7.438, 6.56, 19.728], [5.849, 4.404, 16.149], [5.674, 1.671, 23.839], [9.209, 5.478, 20.002], [2.178, 6.919, 23.828], [0.405, 6.707, 19.716], [5.679, 6.922, 23.83], [3.928, 5.626, 23.458], [5.844, 3.998, 18.212], [3.926, 4.153, 22.07], [9.177, 9.725, 23.89], [9.181, 1.669, 23.839], [3.687, 6.782, 16.238], [7.234, 7.92, 18.287], [5.72, 9.381, 18.708], [2.177, 1.666, 23.841], [9.02, 9.006, 18.107], [5.677, 4.481, 23.884], [3.968, 1.444, 19.648], [7.54, 5.182, 18.24], [5.584, 8.049, 20.27], [2.177, 3.036, 22.365], [0.429, 6.878, 21.875], [3.93, 6.879, 21.875], [2.182, 9.724, 23.885], [9.154, 2.524, 20.137], [9.182, 6.92, 23.832], [0.597, 2.7, 18.21], [4.367, 0.18, 18.018], [0.429, 1.626, 21.883], [2.233, 2.85, 20.243], [5.754, 7.163, 15.926], [9.177, 3.038, 22.364], [3.81, 6.887, 19.807], [3.926, 1.627, 21.883], [5.682, 8.29, 22.356], [9.125, 8.033, 20.153], [3.932, 0.374, 23.466], [3.934, 9.406, 22.072], [10.182, 0.064, 18.675], [7.328, 1.5, 19.745], [0.429, 4.153, 22.073], [7.221, 8.53, 14.736], [6.3, 0.043, 14.48], [4.407, 5.746, 14.463], [6.59, 7.772, 12.009], [2.014, 9.696, 17.409], [3.446, 3.469, 13.72], [7.257, 5.738, 14.27], [5.383, 5.564, 19.435], [2.356, 6.851, 12.687], [9.341, 4.1, 16.411], [7.397, 2.66, 18.082], [7.987, 5.961, 12.178], [0.223, 2.18, 11.923], [2.586, 0.494, 11.28], [7.956, 2.971, 14.842], [10.356, 6.393, 15.885]]}, "structure_after_r2SCAN": {"cell_angstrom": [10.5, 10.5, 29.0], "elements": "O O O Si O Si O Si O O O Si Si O Si O Si O O Si O O O Si Si O O O Si Si O Si O Si O Si O Si O Si O O Si O Si O O O O Si O O O O O O O O O O Si O Si O Si O O O O O Si O O O O O Hf O Hf Hf Hf Hf O O O O Hf O O Hf O O Hf O O Hf O O Hf O O O Hf O O O O Hf O Hf Hf O O O Hf O Hf O Hf O Hf O O Hf O O O O O O O O O O Hf Hf O Hf O Hf O O Hf O Ca O O O Ba Ba O O Ba O O Ca O Ba Ba Ba", "tags": "0001011001011100000101101101110001101010100110110100101011000011010100011111211122112121222222122211211121212212221112121112222121121121221221121111111111111111", "positions_angstrom": [[5.747, 2.725, 7.453], [1.735, 3.892, 5.485], [0.318, 4.396, 7.631], [6.132, 3.227, 8.934], [6.294, 5.914, 7.313], [6.387, 1.492, 11.477], [2.422, 4.244, 9.203], [0.259, 4.372, 6.004], [9.318, 0.576, 5.223], [0.938, 4.544, 12.839], [5.131, 6.697, 5.218], [9.716, 8.689, 11.05], [0.946, 4.812, 9.08], [8.821, 4.008, 12.33], [8.843, 1.992, 5.883], [10.344, 5.91, 5.6], [7.461, 5.685, 8.415], [9.013, 8.357, 5.863], [1.593, 8.544, 7.587], [6.928, 8.157, 10.356], [6.5, 4.325, 5.262], [5.746, 8.89, 9.489], [9.968, 10.081, 11.917], [5.953, 2.95, 5.864], [1.549, 7.995, 9.085], [3.656, 3.417, 17.517], [3.918, 0.04, 8.45], [0.017, 4.327, 10.311], [-0.156, 3.84, 11.919], [4.311, 8.945, 8.78], [9.634, 3.344, 5.393], [9.035, 6.769, 6.065], [1.346, 0.962, 8.255], [3.578, 3.967, 10.345], [6.376, 2.002, 9.955], [6.416, 5.857, 5.684], [0.564, 8.803, 10.07], [2.049, 9.017, 6.104], [3.411, 2.475, 10.884], [10.226, 0.905, 8.286], [7.165, 6.585, 9.74], [4.352, 7.884, 7.556], [3.193, 3.701, 6.213], [1.146, 6.454, 9.165], [5.717, 5.964, 14.697], [0.735, 9.336, 5.247], [3.048, 8.389, 9.723], [7.96, 1.22, 11.817], [9.304, 1.963, 7.452], [5.077, 0.808, 13.378], [8.743, 6.346, 7.638], [9.842, 10.011, 7.559], [3.563, 5.046, 11.498], [4.4, 3.028, 5.3], [8.388, 8.881, 10.104], [3.531, 5.275, 6.694], [4.994, 4.176, 9.505], [5.791, 2.318, 12.791], [7.236, 1.981, 5.548], [2.794, 10.474, 6.212], [9.833, 9.723, 5.959], [7.792, 6.409, 5.11], [9.495, 1.048, 11.382], [5.407, 0.209, 11.796], [3.943, 6.858, 6.32], [9.723, 1.03, 9.787], [7.516, 4.09, 8.732], [9.769, 7.382, 11.937], [2.828, 7.73, 5.507], [3.059, 2.506, 7.335], [2.815, 0.906, 7.565], [3.517, 0.978, 13.613], [1.835, 8.444, 19.551], [8.774, 9.115, 15.459], [0.126, 5.645, 17.575], [1.988, 0.791, 18.922], [0.138, 6.048, 22.75], [2.082, 5.974, 19.042], [8.95, 4.442, 17.763], [0.309, 1.846, 19.058], [1.889, 8.713, 21.646], [7.137, 6.049, 22.75], [2.486, 5.492, 16.081], [2.134, 8.104, 14.567], [7.138, 7.301, 21.167], [7.223, 10.858, 17.76], [8.887, 8.712, 21.648], [5.485, 3.244, 19.428], [7.135, 4.577, 21.362], [5.384, 3.461, 21.652], [0.136, 9.828, 21.363], [8.886, 4.901, 23.178], [7.138, 0.797, 22.756], [7.135, 2.05, 21.175], [0.0, 8.248, 17.361], [0.137, 0.796, 22.757], [5.392, 10.15, 23.178], [1.887, 4.899, 23.18], [1.837, 4.463, 17.768], [3.688, 8.308, 17.29], [7.14, 9.83, 21.359], [5.363, 0.687, 19.461], [7.134, 7.022, 19.018], [5.524, 4.555, 15.527], [5.382, 2.093, 23.129], [8.903, 5.937, 19.316], [1.885, 7.341, 23.118], [0.139, 7.144, 19.023], [5.387, 7.344, 23.12], [3.636, 6.049, 22.748], [5.543, 4.391, 17.626], [3.634, 4.576, 21.36], [8.885, 10.148, 23.181], [8.889, 2.091, 23.129], [3.428, 7.147, 15.6], [6.987, 8.358, 17.549], [5.461, 9.824, 17.956], [1.884, 2.089, 23.131], [8.792, 9.423, 17.402], [5.384, 4.903, 23.174], [3.671, 1.844, 18.94], [7.218, 5.585, 17.582], [5.323, 8.491, 19.533], [1.885, 3.458, 21.655], [0.137, 7.3, 21.165], [3.637, 7.301, 21.165], [1.89, 10.147, 23.176], [8.879, 2.942, 19.433], [8.889, 7.342, 23.122], [0.34, 3.104, 17.496], [4.101, 0.63, 17.29], [0.137, 2.049, 21.173], [1.936, 3.267, 19.531], [5.514, 7.352, 15.539], [8.885, 3.461, 21.654], [3.523, 7.359, 19.118], [3.634, 2.05, 21.173], [5.39, 8.713, 21.646], [8.849, 8.478, 19.432], [3.639, 0.796, 22.756], [3.642, 9.829, 21.362], [9.926, 0.514, 17.9], [7.05, 1.891, 19.061], [0.137, 4.576, 21.363], [6.987, 8.658, 14.26], [6.027, 0.185, 14.462], [4.248, 6.096, 13.912], [6.696, 7.984, 11.898], [1.761, 10.127, 16.631], [3.257, 3.678, 13.834], [7.128, 6.065, 13.97], [5.054, 6.001, 18.745], [2.142, 6.836, 12.258], [9.044, 4.472, 15.817], [7.121, 3.057, 17.418], [7.897, 5.948, 11.981], [0.058, 2.14, 11.95], [2.411, 0.42, 11.39], [7.721, 2.819, 14.752], [10.1, 6.691, 15.2]]}, "run_times": ["melt and quench of 2 cells with the learned potential PET-MAD, 64 runs (160 atoms): 2,040 to 4,809 s each on 4 vCPUs (AMD EPYC, Intel Xeon).", "r²SCAN relaxation, 128 runs (160 atoms): 93 to 1,182 s each on 16 vCPUs (AMD EPYC, Intel Xeon).", "HSE06 single point, 4 runs (160 atoms): 399 to 710 s each on 16 vCPUs (AMD EPYC, Intel Xeon)."]}